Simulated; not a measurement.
{"material": "amorphous Hf₀.₉La₀.₁O₁.₉₅ on 4H-SiC", "family": "amorphous insulators on GaN and silicon carbide", "design": {"channel": "4H-SiC", "host": "Hf", "guest": "La", "share": 0.1, "nitrogen": 0}, "what": "one periodic stack of amorphous Hf₀.₉La₀.₁O₁.₉₅ and 4H-SiC(0001), with two interfaces", "formula": "Hf32La4C120H24O82Si120", "method": "Quenched from the melt with the learned potential PET-MAD, and partly relaxed in r²SCAN with the channel's inner planes held. The barriers use this stack's line-up, HSE06 edges for the channel, and dielectric-dependent PBE0 edges for the vibrating glass. The channel is two mirrored halves, whose backs are capped with hydrogen and face each other across a gap.", "check_against_measurements": {"summary": "Barriers for holes were compared with 18 photoemission values from three groups, mostly of simple oxides on GaN. A change of insulator within one group's values was 0.63 eV off, against 1.03 eV for predicting no change, but among the metal oxides alone it was hardly better than predicting no change. Barriers for electrons failed the same check (1.6 eV off, no better than no change), and oxynitrides, the interface's own dipole and the other properties are unchecked.", "properties": {"barrier for holes": {"bar": "missed, with an error in a change of 0.63 eV, where 0.5 was allowed and predicting no change gives 1.03", "least_change_taken_as_resolved": "0.65 eV"}}, "failed": {"barrier for electrons": "an error in a change of 1.63 eV, against a bar of 0.50 and 1.60 for predicting no change"}}, "known_limit": "Against 12 measured cases on GaN and SiC, ten of this method's conduction edges were within about 0.8 eV, as often high as low. MgO's was about 3 eV too low, and that of an oxide of Al and Ti 1.5 eV too high. So a change in the barrier for electrons between insulators was no better than predicting none.", "caveats": ["By our own rule, a cell is partly crystallised if its cations' strongest Bragg peak is over half a perfect crystal's. Glassy ones have 0.15 to 0.4 of it, and some lie between.", "The hybrid's gaps of these glasses can miss those of real films by about 2 eV either way. Silica's is 9.9 eV against a measured 8.9 (Afanas'ev and Stesmans, 2000), and MgO's barriers on GaN are 2.3 eV for holes and 0.1 for electrons, against a measured 1.2 and 2.8 (Supardan and colleagues, 2019)."], "against_photoemission": "This very pair wasn't compared. In the check's HfO₂ on 4H-SiC, the insulator's conduction edge over the channel's valence edge is 0.23 eV above one group's measured value, and the barrier for holes is 0.57 eV above one group's measured value. This design may miss by another amount.", "quench_ps": 13.8, "partly_crystallised": false, "strongest_bragg_peak_of_the_cations": 0.262, "barriers_ev": {"electrons": 0.392, "holes": 2.548}, "r2scan_gap_at_one_k_point_ev": 2.533, "largest_force_left_ev_angstrom": 0.1, "structure_from_learned_potential": {"lattice_angstrom": [[9.228, 5.328, 0.0], [-9.228, 5.328, 0.0], [0.0, 0.0, 45.959]], "sites_fractional": [["Si", 0.9968, 0.5029, 0.5976], ["Si", 0.1682, 0.8348, 0.5962], ["Si", 0.0014, 0.9999, 0.5978], ["Si", 0.1633, 0.3329, 0.5957], ["Si", 0.3356, 0.669, 0.5967], ["Si", 0.3339, 0.1657, 0.5957], ["Si", 0.499, 0.5028, 0.5955], ["Si", 0.6688, 0.8389, 0.595], ["Si", 0.5014, 0.0022, 0.596], ["Si", 0.6678, 0.3359, 0.5967], ["Si", 0.8293, 0.6692, 0.5947], ["Si", 0.8354, 0.1679, 0.5976], ["C", 0.1662, 0.6667, 0.5835], ["C", 0.334, 0.001, 0.5822], ["C", 0.1666, 0.1661, 0.5831], ["C", 0.3313, 0.5002, 0.5825], ["C", 0.4998, 0.8356, 0.5823], ["C", 0.5003, 0.3345, 0.583], ["C", 0.6636, 0.6685, 0.5816], ["C", 0.8386, 0.0044, 0.5828], ["C", 0.6696, 0.1695, 0.5833], ["C", 0.832, 0.5017, 0.5826], ["C", 0.0005, 0.8351, 0.583], ["C", 0.9985, 0.3364, 0.5835], ["Si", 0.1664, 0.6664, 0.5419], ["Si", 0.3334, 0.0001, 0.5413], ["Si", 0.1663, 0.1661, 0.5417], ["Si", 0.3329, 0.5001, 0.5415], ["Si", 0.4996, 0.8336, 0.5414], ["Si", 0.5001, 0.3334, 0.5416], ["Si", 0.6658, 0.6668, 0.5411], ["Si", 0.8348, 0.0012, 0.5417], ["Si", 0.6676, 0.1673, 0.5419], ["Si", 0.8331, 0.4998, 0.5415], ["Si", 0.0002, 0.8342, 0.5417], ["Si", 0.9994, 0.334, 0.5419], ["C", 0.1667, 0.5, 0.5279], ["C", 0.3333, 0.8333, 0.5279], ["C", 0.1667, 1.0, 0.5279], ["C", 0.3333, 0.3333, 0.5279], ["C", 0.5, 0.6667, 0.5279], ["C", 0.5, 0.1667, 0.5279], ["C", 0.6667, 0.5, 0.5279], ["C", 0.8333, 0.8333, 0.5279], ["C", 0.6667, 1.0, 0.5279], ["C", 0.8333, 0.3333, 0.5279], ["C", 0.0, 0.6667, 0.5279], ["C", 0.0, 0.1667, 0.5279], ["Si", 0.1667, 0.5, 0.4867], ["Si", 0.3333, 0.8333, 0.4867], ["Si", 0.1667, 1.0, 0.4867], ["Si", 0.3333, 0.3333, 0.4867], ["Si", 0.5, 0.6667, 0.4867], ["Si", 0.5, 0.1667, 0.4867], ["Si", 0.6667, 0.5, 0.4867], ["Si", 0.8333, 0.8333, 0.4867], ["Si", 0.6667, 1.0, 0.4867], ["Si", 0.8333, 0.3333, 0.4867], ["Si", 0.0, 0.6667, 0.4867], ["Si", 0.0, 0.1667, 0.4867], ["C", 0.1667, 0.6667, 0.473], ["C", 0.3333, 0.0, 0.473], ["C", 0.1667, 0.1667, 0.473], ["C", 0.3333, 0.5, 0.473], ["C", 0.5, 0.8333, 0.473], ["C", 0.5, 0.3333, 0.473], ["C", 0.6667, 0.6667, 0.473], ["C", 0.8333, 0.0, 0.473], ["C", 0.6667, 0.1667, 0.473], ["C", 0.8333, 0.5, 0.473], ["C", 0.0, 0.8333, 0.473], ["C", 0.0, 0.3333, 0.473], ["Si", 0.1667, 0.6667, 0.4319], ["Si", 0.3333, 0.0, 0.4319], ["Si", 0.1667, 0.1667, 0.4319], ["Si", 0.3333, 0.5, 0.4319], ["Si", 0.5, 0.8333, 0.4319], ["Si", 0.5, 0.3333, 0.4319], ["Si", 0.6667, 0.6667, 0.4319], ["Si", 0.8333, 0.0, 0.4319], ["Si", 0.6667, 0.1667, 0.4319], ["Si", 0.8333, 0.5, 0.4319], ["Si", 0.0, 0.8333, 0.4319], ["Si", 0.0, 0.3333, 0.4319], ["C", 1.0, 0.5, 0.4183], ["C", 0.1667, 0.8333, 0.4183], ["C", 0.0, 0.0, 0.4183], ["C", 0.1667, 0.3333, 0.4183], ["C", 0.3333, 0.6667, 0.4183], ["C", 0.3333, 0.1667, 0.4183], ["C", 0.5, 0.5, 0.4183], ["C", 0.6667, 0.8333, 0.4183], ["C", 0.5, 1.0, 0.4183], ["C", 0.6667, 0.3333, 0.4183], ["C", 0.8333, 0.6667, 0.4183], ["C", 0.8333, 0.1667, 0.4183], ["Si", 1.0, 0.5, 0.3771], ["Si", 0.1667, 0.8333, 0.3771], ["Si", 0.0, 0.0, 0.3771], ["Si", 0.1667, 0.3333, 0.3771], ["Si", 0.3333, 0.6667, 0.3771], ["Si", 0.3333, 0.1667, 0.3771], ["Si", 0.5, 0.5, 0.3771], ["Si", 0.6667, 0.8333, 0.3771], ["Si", 0.5, 1.0, 0.3771], ["Si", 0.6667, 0.3333, 0.3771], ["Si", 0.8333, 0.6667, 0.3771], ["Si", 0.8333, 0.1667, 0.3771], ["C", 0.1667, 0.6667, 0.3634], ["C", 0.3333, 0.0, 0.3634], ["C", 0.1667, 0.1667, 0.3634], ["C", 0.3333, 0.5, 0.3634], ["C", 0.5, 0.8333, 0.3634], ["C", 0.5, 0.3333, 0.3634], ["C", 0.6667, 0.6667, 0.3634], ["C", 0.8333, 0.0, 0.3634], ["C", 0.6667, 0.1667, 0.3634], ["C", 0.8333, 0.5, 0.3634], ["C", 0.0, 0.8333, 0.3634], ["C", 0.0, 0.3333, 0.3634], ["H", 0.1667, 0.6667, 0.3401], ["H", 0.3333, 0.0, 0.3401], ["H", 0.1667, 0.1667, 0.3401], ["H", 0.3333, 0.5, 0.3401], ["H", 0.5, 0.8333, 0.3401], ["H", 0.5, 0.3333, 0.3401], ["H", 0.6667, 0.6667, 0.3401], ["H", 0.8333, 0.0, 0.3401], ["H", 0.6667, 0.1667, 0.3401], ["H", 0.8333, 0.5, 0.3401], ["H", 0.0, 0.8333, 0.3401], ["H", 0.0, 0.3333, 0.3401], ["Si", 0.0076, 0.5021, 0.0011], ["Si", 0.1629, 0.8308, 0.9981], ["Si", 0.9992, 0.0025, 0.9992], ["Si", 0.1692, 0.3379, 0.0008], ["Si", 0.3376, 0.6721, 0.9999], ["Si", 0.3294, 0.1707, 0.998], ["Si", 0.5035, 0.5049, 0.9996], ["Si", 0.6682, 0.8374, 0.0001], ["Si", 0.5055, 0.006, 0.9974], ["Si", 0.6623, 0.3332, 0.0005], ["Si", 0.8324, 0.6662, 0.0026], ["Si", 0.835, 0.1712, 0.9992], ["C", 0.1704, 0.6708, 0.0142], ["C", 0.3327, 0.0021, 0.0105], ["C", 0.1655, 0.1687, 0.0135], ["C", 0.3365, 0.5038, 0.0134], ["C", 0.5022, 0.8385, 0.013], ["C", 0.497, 0.3353, 0.0135], ["C", 0.6669, 0.6692, 0.0145], ["C", 0.8344, 0.0037, 0.0132], ["C", 0.668, 0.1699, 0.0138], ["C", 0.8353, 0.4991, 0.0136], ["C", 0.0, 0.8359, 0.0134], ["C", 0.0024, 0.3347, 0.0142], ["Si", 0.1677, 0.6679, 0.0548], ["Si", 0.3333, 0.0004, 0.0533], ["Si", 0.1665, 0.1669, 0.0546], ["Si", 0.3341, 0.5006, 0.0547], ["Si", 0.5003, 0.8347, 0.0543], ["Si", 0.4989, 0.3333, 0.0546], ["Si", 0.6662, 0.667, 0.0551], ["Si", 0.8335, 0.0007, 0.0544], ["Si", 0.6667, 0.1668, 0.0545], ["Si", 0.8337, 0.4993, 0.0549], ["Si", 0.0005, 0.8344, 0.0546], ["Si", 0.0002, 0.3332, 0.055], ["C", 0.1667, 0.5, 0.0684], ["C", 0.3333, 0.8333, 0.0684], ["C", 0.1667, 1.0, 0.0684], ["C", 0.3333, 0.3333, 0.0684], ["C", 0.5, 0.6667, 0.0684], ["C", 0.5, 0.1667, 0.0684], ["C", 0.6667, 0.5, 0.0684], ["C", 0.8333, 0.8333, 0.0684], ["C", 0.6667, 1.0, 0.0684], ["C", 0.8333, 0.3333, 0.0684], ["C", 0.0, 0.6667, 0.0684], ["C", 0.0, 0.1667, 0.0684], ["Si", 0.1667, 0.5, 0.1096], ["Si", 0.3333, 0.8333, 0.1096], ["Si", 0.1667, 1.0, 0.1096], ["Si", 0.3333, 0.3333, 0.1096], ["Si", 0.5, 0.6667, 0.1096], ["Si", 0.5, 0.1667, 0.1096], ["Si", 0.6667, 0.5, 0.1096], ["Si", 0.8333, 0.8333, 0.1096], ["Si", 0.6667, 1.0, 0.1096], ["Si", 0.8333, 0.3333, 0.1096], ["Si", 0.0, 0.6667, 0.1096], ["Si", 0.0, 0.1667, 0.1096], ["C", 0.1667, 0.6667, 0.1233], ["C", 0.3333, 0.0, 0.1233], ["C", 0.1667, 0.1667, 0.1233], ["C", 0.3333, 0.5, 0.1233], ["C", 0.5, 0.8333, 0.1233], ["C", 0.5, 0.3333, 0.1233], ["C", 0.6667, 0.6667, 0.1233], ["C", 0.8333, 0.0, 0.1233], ["C", 0.6667, 0.1667, 0.1233], ["C", 0.8333, 0.5, 0.1233], ["C", 0.0, 0.8333, 0.1233], ["C", 0.0, 0.3333, 0.1233], ["Si", 0.1667, 0.6667, 0.1644], ["Si", 0.3333, 0.0, 0.1644], ["Si", 0.1667, 0.1667, 0.1644], ["Si", 0.3333, 0.5, 0.1644], ["Si", 0.5, 0.8333, 0.1644], ["Si", 0.5, 0.3333, 0.1644], ["Si", 0.6667, 0.6667, 0.1644], ["Si", 0.8333, 0.0, 0.1644], ["Si", 0.6667, 0.1667, 0.1644], ["Si", 0.8333, 0.5, 0.1644], ["Si", 0.0, 0.8333, 0.1644], ["Si", 0.0, 0.3333, 0.1644], ["C", 1.0, 0.5, 0.1779], ["C", 0.1667, 0.8333, 0.1779], ["C", 0.0, 0.0, 0.1779], ["C", 0.1667, 0.3333, 0.1779], ["C", 0.3333, 0.6667, 0.1779], ["C", 0.3333, 0.1667, 0.1779], ["C", 0.5, 0.5, 0.1779], ["C", 0.6667, 0.8333, 0.1779], ["C", 0.5, 1.0, 0.1779], ["C", 0.6667, 0.3333, 0.1779], ["C", 0.8333, 0.6667, 0.1779], ["C", 0.8333, 0.1667, 0.1779], ["Si", 1.0, 0.5, 0.2191], ["Si", 0.1667, 0.8333, 0.2191], ["Si", 0.0, 0.0, 0.2191], ["Si", 0.1667, 0.3333, 0.2191], ["Si", 0.3333, 0.6667, 0.2191], ["Si", 0.3333, 0.1667, 0.2191], ["Si", 0.5, 0.5, 0.2191], ["Si", 0.6667, 0.8333, 0.2191], ["Si", 0.5, 1.0, 0.2191], ["Si", 0.6667, 0.3333, 0.2191], ["Si", 0.8333, 0.6667, 0.2191], ["Si", 0.8333, 0.1667, 0.2191], ["C", 0.1667, 0.6667, 0.2329], ["C", 0.3333, 0.0, 0.2329], ["C", 0.1667, 0.1667, 0.2329], ["C", 0.3333, 0.5, 0.2329], ["C", 0.5, 0.8333, 0.2329], ["C", 0.5, 0.3333, 0.2329], ["C", 0.6667, 0.6667, 0.2329], ["C", 0.8333, 0.0, 0.2329], ["C", 0.6667, 0.1667, 0.2329], ["C", 0.8333, 0.5, 0.2329], ["C", 0.0, 0.8333, 0.2329], ["C", 0.0, 0.3333, 0.2329], ["H", 0.1667, 0.6667, 0.2561], ["H", 0.3333, 0.0, 0.2561], ["H", 0.1667, 0.1667, 0.2561], ["H", 0.3333, 0.5, 0.2561], ["H", 0.5, 0.8333, 0.2561], ["H", 0.5, 0.3333, 0.2561], ["H", 0.6667, 0.6667, 0.2561], ["H", 0.8333, 0.0, 0.2561], ["H", 0.6667, 0.1667, 0.2561], ["H", 0.8333, 0.5, 0.2561], ["H", 0.0, 0.8333, 0.2561], ["H", 0.0, 0.3333, 0.2561], ["O", 0.0121, 0.001, 0.6351], ["O", 0.644, 0.0758, 0.7465], ["O", 0.6005, 0.4167, 0.8008], ["Hf", 0.131, 0.1717, 0.79], ["O", 0.832, 0.5091, 0.8699], ["Hf", 0.93, 0.3897, 0.8896], ["O", 0.8226, 0.6517, 0.9669], ["O", 0.1371, 0.5603, 0.7979], ["Hf", 0.6938, 0.6936, 0.9393], ["O", 0.8586, 0.6188, 0.8131], ["O", 0.6375, 0.3235, 0.965], ["O", 0.6843, 0.7866, 0.8992], ["Hf", 0.6838, 0.1912, 0.9376], ["O", 0.1039, 0.4431, 0.8592], ["Hf", 0.326, 0.3379, 0.6554], ["O", 0.7598, 0.0008, 0.8418], ["Hf", 0.0112, 0.366, 0.818], ["O", 0.5306, 0.2007, 0.9132], ["Hf", 0.9777, 0.6375, 0.9392], ["O", 0.0574, 0.1151, 0.8908], ["Hf", 0.1284, 0.9323, 0.6658], ["O", 0.9514, 0.8324, 0.8564], ["O", 0.3922, 0.6343, 0.8354], ["O", 0.4737, 0.3135, 0.6811], ["O", 0.199, 0.0175, 0.7889], ["O", 0.3384, 0.6657, 0.9644], ["O", 0.5294, 0.9615, 0.8078], ["Hf", 0.8354, 0.5462, 0.659], ["O", 0.4278, 0.4426, 0.7306], ["O", 0.837, 0.1831, 0.964], ["O", 0.6285, 0.6375, 0.85], ["O", 0.9654, 0.2543, 0.703], ["O", 0.0279, 0.7383, 0.7699], ["O", 0.1566, 0.3186, 0.6314], ["Hf", 0.1411, 0.6271, 0.7551], ["Hf", 0.8127, 0.5254, 0.772], ["Hf", 0.4502, 0.6253, 0.7507], ["O", 0.7113, 0.6191, 0.6868], ["O", 0.5215, 0.5157, 0.9634], ["O", 0.8342, 0.4157, 0.9248], ["Hf", 0.515, 0.1616, 0.6596], ["O", 0.0067, 0.0161, 0.9634], ["La", 0.5012, 0.1506, 0.7847], ["O", 0.0361, 0.9091, 0.7067], ["O", 0.9354, 0.4668, 0.7445], ["O", 0.7646, 0.3988, 0.6932], ["Hf", 0.2109, 0.34, 0.8757], ["Hf", 0.6056, 0.4422, 0.7143], ["O", 0.1716, 0.3478, 0.9643], ["Hf", 0.1449, 0.9449, 0.7451], ["O", 0.9092, 0.9192, 0.7549], ["Hf", 0.7319, 0.3998, 0.8332], ["O", 0.9824, 0.5091, 0.6337], ["O", 0.3659, 0.062, 0.742], ["Hf", 0.9447, 0.0192, 0.8544], ["Hf", 0.4987, 0.7021, 0.8753], ["O", 0.329, 0.0, 0.6816], ["O", 0.8907, 0.7406, 0.9166], ["Hf", 0.1164, 0.1775, 0.9356], ["La", 0.5644, 0.7237, 0.6664], ["O", 0.3793, 0.3783, 0.8528], ["Hf", 0.187, 0.3213, 0.717], ["La", 0.7411, 0.9538, 0.7853], ["O", 0.0164, 0.709, 0.6749], ["La", 0.1962, 0.6368, 0.6703], ["O", 0.1636, 0.1678, 0.7454], ["Hf", 0.9438, 0.1171, 0.6647], ["O", 0.9625, 0.9717, 0.8112], ["O", 0.7436, 0.6144, 0.742], ["O", 0.6173, 0.5201, 0.9102], ["O", 0.0989, 0.6001, 0.9104], ["O", 0.4149, 0.7887, 0.6931], ["O", 0.8098, 0.9397, 0.6854], ["O", 0.8148, 0.6677, 0.6298], ["O", 0.3439, 0.6711, 0.6322], ["O", 0.0324, 0.5109, 0.9657], ["Hf", 0.4732, 0.4998, 0.818], ["O", 0.3381, 0.1668, 0.6324], ["O", 0.4836, 0.8773, 0.8692], ["O", 0.8473, 0.1653, 0.6334], ["O", 0.6545, 0.336, 0.7464], ["O", 0.9653, 0.2118, 0.7861], ["O", 0.6137, 0.7788, 0.7294], ["O", 0.2081, 0.8202, 0.8272], ["O", 0.2201, 0.5076, 0.7365], ["O", 0.8404, 0.291, 0.8477], ["O", 0.302, 0.2949, 0.9129], ["O", 0.2955, 0.4657, 0.6826], ["O", 0.3637, 0.7518, 0.7678], ["O", 0.3395, 0.5582, 0.9003], ["Hf", 0.7829, 0.6643, 0.8788], ["Hf", 0.7822, 0.2633, 0.7228], ["O", 0.2104, 0.7977, 0.7273], ["O", 0.2983, 0.3727, 0.7928], ["O", 0.6774, 0.8524, 0.6295], ["O", 0.5651, 0.1987, 0.8391], ["O", 0.5318, 0.0255, 0.9626], ["Hf", 0.6374, 0.0774, 0.8595], ["Hf", 0.4434, 0.9553, 0.7174], ["Hf", 0.0343, 0.8209, 0.8138], ["O", 0.5582, 0.671, 0.7872], ["O", 0.6679, 0.3402, 0.6334], ["O", 0.131, 0.8014, 0.9632], ["O", 0.1748, 0.8435, 0.6316], ["O", 0.6109, 0.1201, 0.6934], ["O", 0.8245, 0.3659, 0.798], ["Hf", 0.2046, 0.527, 0.9356], ["O", 0.7583, 0.1668, 0.8964], ["O", 0.487, 0.4988, 0.6315], ["O", 0.0655, 0.331, 0.9139], ["O", 0.1528, 0.1735, 0.6808], ["Hf", 0.3484, 0.7669, 0.8134], ["Hf", 0.4874, 0.3332, 0.9329], ["Hf", 0.8178, 0.8118, 0.7192], ["O", 0.0885, 0.2189, 0.8364], ["O", 0.5048, 0.019, 0.6312], ["O", 0.3159, 0.1909, 0.9624], ["O", 0.6727, 0.8294, 0.9648]]}, "structure_after_r2scan": {"lattice_angstrom": [[9.228, 5.328, 0.0], [-9.228, 5.328, 0.0], [0.0, 0.0, 45.959]], "sites_fractional": [["Si", 0.996, 0.4999, 0.5976], ["Si", 0.1672, 0.8323, 0.5963], ["Si", 0.0002, 0.9972, 0.5975], ["Si", 0.1627, 0.3309, 0.5957], ["Si", 0.3353, 0.667, 0.5966], ["Si", 0.3328, 0.1629, 0.5957], ["Si", 0.4977, 0.5, 0.5956], ["Si", 0.6679, 0.8368, 0.5951], ["Si", 0.5004, 0.0002, 0.596], ["Si", 0.6666, 0.3332, 0.5967], ["Si", 0.8284, 0.6667, 0.5951], ["Si", 0.8344, 0.1654, 0.5976], ["C", 0.1658, 0.6648, 0.5837], ["C", 0.333, 0.9985, 0.5823], ["C", 0.1659, 0.1642, 0.5831], ["C", 0.3308, 0.4984, 0.5825], ["C", 0.4994, 0.8341, 0.5823], ["C", 0.4995, 0.3323, 0.5831], ["C", 0.6631, 0.6666, 0.5819], ["C", 0.8373, 0.002, 0.5828], ["C", 0.6687, 0.1674, 0.5834], ["C", 0.8313, 0.4998, 0.5828], ["C", 0.9995, 0.8324, 0.5831], ["C", 0.9977, 0.3342, 0.5835], ["Si", 0.1663, 0.666, 0.542], ["Si", 0.3332, 0.9996, 0.5414], ["Si", 0.1662, 0.1657, 0.5417], ["Si", 0.3327, 0.4998, 0.5415], ["Si", 0.4996, 0.8334, 0.5415], ["Si", 0.5, 0.333, 0.5416], ["Si", 0.6656, 0.6664, 0.5412], ["Si", 0.8346, 0.0007, 0.5417], ["Si", 0.6675, 0.1669, 0.5419], ["Si", 0.8329, 0.4995, 0.5416], ["Si", 0.9999, 0.8336, 0.5417], ["Si", 0.9993, 0.3336, 0.5419], ["C", 0.1667, 0.5, 0.5279], ["C", 0.3333, 0.8333, 0.5279], ["C", 0.1667, 1.0, 0.5279], ["C", 0.3333, 0.3333, 0.5279], ["C", 0.5, 0.6667, 0.5279], ["C", 0.5, 0.1667, 0.5279], ["C", 0.6667, 0.5, 0.5279], ["C", 0.8333, 0.8333, 0.5279], ["C", 0.6667, 1.0, 0.5279], ["C", 0.8333, 0.3333, 0.5279], ["C", 0.0, 0.6667, 0.5279], ["C", 0.0, 0.1667, 0.5279], ["Si", 0.1667, 0.5, 0.4867], ["Si", 0.3333, 0.8333, 0.4867], ["Si", 0.1667, 1.0, 0.4867], ["Si", 0.3333, 0.3333, 0.4867], ["Si", 0.5, 0.6667, 0.4867], ["Si", 0.5, 0.1667, 0.4867], ["Si", 0.6667, 0.5, 0.4867], ["Si", 0.8333, 0.8333, 0.4867], ["Si", 0.6667, 1.0, 0.4867], ["Si", 0.8333, 0.3333, 0.4867], ["Si", 0.0, 0.6667, 0.4867], ["Si", 0.0, 0.1667, 0.4867], ["C", 0.1667, 0.6667, 0.473], ["C", 0.3333, 0.0, 0.473], ["C", 0.1667, 0.1667, 0.473], ["C", 0.3333, 0.5, 0.473], ["C", 0.5, 0.8333, 0.473], ["C", 0.5, 0.3333, 0.473], ["C", 0.6667, 0.6667, 0.473], ["C", 0.8333, 0.0, 0.473], ["C", 0.6667, 0.1667, 0.473], ["C", 0.8333, 0.5, 0.473], ["C", 0.0, 0.8333, 0.473], ["C", 0.0, 0.3333, 0.473], ["Si", 0.1667, 0.6667, 0.4319], ["Si", 0.3333, 0.0, 0.4319], ["Si", 0.1667, 0.1667, 0.4319], ["Si", 0.3333, 0.5, 0.4319], ["Si", 0.5, 0.8333, 0.4319], ["Si", 0.5, 0.3333, 0.4319], ["Si", 0.6667, 0.6667, 0.4319], ["Si", 0.8333, 0.0, 0.4319], ["Si", 0.6667, 0.1667, 0.4319], ["Si", 0.8333, 0.5, 0.4319], ["Si", 0.0, 0.8333, 0.4319], ["Si", 0.0, 0.3333, 0.4319], ["C", 1.0, 0.5, 0.4183], ["C", 0.1667, 0.8333, 0.4183], ["C", 0.0, 0.0, 0.4183], ["C", 0.1667, 0.3333, 0.4183], ["C", 0.3333, 0.6667, 0.4183], ["C", 0.3333, 0.1667, 0.4183], ["C", 0.5, 0.5, 0.4183], ["C", 0.6667, 0.8333, 0.4183], ["C", 0.5, 1.0, 0.4183], ["C", 0.6667, 0.3333, 0.4183], ["C", 0.8333, 0.6667, 0.4183], ["C", 0.8333, 0.1667, 0.4183], ["Si", 1.0, 0.5, 0.3771], ["Si", 0.1667, 0.8333, 0.3771], ["Si", 0.0, 0.0, 0.3771], ["Si", 0.1667, 0.3333, 0.3771], ["Si", 0.3333, 0.6667, 0.3771], ["Si", 0.3333, 0.1667, 0.3771], ["Si", 0.5, 0.5, 0.3771], ["Si", 0.6667, 0.8333, 0.3771], ["Si", 0.5, 1.0, 0.3771], ["Si", 0.6667, 0.3333, 0.3771], ["Si", 0.8333, 0.6667, 0.3771], ["Si", 0.8333, 0.1667, 0.3771], ["C", 0.1667, 0.6667, 0.3634], ["C", 0.3333, 0.0, 0.3634], ["C", 0.1667, 0.1667, 0.3634], ["C", 0.3333, 0.5, 0.3634], ["C", 0.5, 0.8333, 0.3634], ["C", 0.5, 0.3333, 0.3634], ["C", 0.6667, 0.6667, 0.3634], ["C", 0.8333, 0.0, 0.3634], ["C", 0.6667, 0.1667, 0.3634], ["C", 0.8333, 0.5, 0.3634], ["C", 0.0, 0.8333, 0.3634], ["C", 0.0, 0.3333, 0.3634], ["H", 0.1667, 0.6667, 0.3401], ["H", 0.3333, 0.0, 0.3401], ["H", 0.1667, 0.1667, 0.3401], ["H", 0.3333, 0.5, 0.3401], ["H", 0.5, 0.8333, 0.3401], ["H", 0.5, 0.3333, 0.3401], ["H", 0.6667, 0.6667, 0.3401], ["H", 0.8333, 0.0, 0.3401], ["H", 0.6667, 0.1667, 0.3401], ["H", 0.8333, 0.5, 0.3401], ["H", 0.0, 0.8333, 0.3401], ["H", 0.0, 0.3333, 0.3401], ["Si", 0.0068, 0.4997, 0.0013], ["Si", 0.1623, 0.8284, 0.9983], ["Si", 0.9987, 0.0003, 0.9995], ["Si", 0.1683, 0.3352, 0.001], ["Si", 0.3364, 0.6693, 1.0], ["Si", 0.3288, 0.168, 0.9984], ["Si", 0.5028, 0.5021, 0.9997], ["Si", 0.6679, 0.8346, 1.0], ["Si", 0.5043, 0.0029, 0.9978], ["Si", 0.6617, 0.3306, 0.0007], ["Si", 0.8321, 0.664, 0.0025], ["Si", 0.8342, 0.1686, 0.9995], ["C", 0.1698, 0.6687, 0.0142], ["C", 0.3321, 0.9998, 0.0106], ["C", 0.1651, 0.1668, 0.0136], ["C", 0.3359, 0.5015, 0.0133], ["C", 0.5016, 0.8357, 0.0129], ["C", 0.4968, 0.3332, 0.0135], ["C", 0.6667, 0.667, 0.0144], ["C", 0.8335, 0.0012, 0.0132], ["C", 0.6673, 0.1677, 0.0139], ["C", 0.8346, 0.497, 0.0134], ["C", 0.9995, 0.8338, 0.0134], ["C", 0.0017, 0.3326, 0.0142], ["Si", 0.1676, 0.6675, 0.0548], ["Si", 0.3331, 0.9998, 0.0534], ["Si", 0.1663, 0.1666, 0.0546], ["Si", 0.334, 0.5002, 0.0546], ["Si", 0.5002, 0.8341, 0.0543], ["Si", 0.4988, 0.3329, 0.0546], ["Si", 0.6662, 0.6666, 0.0551], ["Si", 0.8332, 0.0002, 0.0544], ["Si", 0.6666, 0.1665, 0.0546], ["Si", 0.8335, 0.4988, 0.0548], ["Si", 0.0002, 0.8339, 0.0546], ["Si", 0.0001, 0.3328, 0.055], ["C", 0.1667, 0.5, 0.0684], ["C", 0.3333, 0.8333, 0.0684], ["C", 0.1667, 1.0, 0.0684], ["C", 0.3333, 0.3333, 0.0684], ["C", 0.5, 0.6667, 0.0684], ["C", 0.5, 0.1667, 0.0684], ["C", 0.6667, 0.5, 0.0684], ["C", 0.8333, 0.8333, 0.0684], ["C", 0.6667, 1.0, 0.0684], ["C", 0.8333, 0.3333, 0.0684], ["C", 0.0, 0.6667, 0.0684], ["C", 0.0, 0.1667, 0.0684], ["Si", 0.1667, 0.5, 0.1096], ["Si", 0.3333, 0.8333, 0.1096], ["Si", 0.1667, 1.0, 0.1096], ["Si", 0.3333, 0.3333, 0.1096], ["Si", 0.5, 0.6667, 0.1096], ["Si", 0.5, 0.1667, 0.1096], ["Si", 0.6667, 0.5, 0.1096], ["Si", 0.8333, 0.8333, 0.1096], ["Si", 0.6667, 1.0, 0.1096], ["Si", 0.8333, 0.3333, 0.1096], ["Si", 0.0, 0.6667, 0.1096], ["Si", 0.0, 0.1667, 0.1096], ["C", 0.1667, 0.6667, 0.1233], ["C", 0.3333, 0.0, 0.1233], ["C", 0.1667, 0.1667, 0.1233], ["C", 0.3333, 0.5, 0.1233], ["C", 0.5, 0.8333, 0.1233], ["C", 0.5, 0.3333, 0.1233], ["C", 0.6667, 0.6667, 0.1233], ["C", 0.8333, 0.0, 0.1233], ["C", 0.6667, 0.1667, 0.1233], ["C", 0.8333, 0.5, 0.1233], ["C", 0.0, 0.8333, 0.1233], ["C", 0.0, 0.3333, 0.1233], ["Si", 0.1667, 0.6667, 0.1644], ["Si", 0.3333, 0.0, 0.1644], ["Si", 0.1667, 0.1667, 0.1644], ["Si", 0.3333, 0.5, 0.1644], ["Si", 0.5, 0.8333, 0.1644], ["Si", 0.5, 0.3333, 0.1644], ["Si", 0.6667, 0.6667, 0.1644], ["Si", 0.8333, 0.0, 0.1644], ["Si", 0.6667, 0.1667, 0.1644], ["Si", 0.8333, 0.5, 0.1644], ["Si", 0.0, 0.8333, 0.1644], ["Si", 0.0, 0.3333, 0.1644], ["C", 1.0, 0.5, 0.1779], ["C", 0.1667, 0.8333, 0.1779], ["C", 0.0, 0.0, 0.1779], ["C", 0.1667, 0.3333, 0.1779], ["C", 0.3333, 0.6667, 0.1779], ["C", 0.3333, 0.1667, 0.1779], ["C", 0.5, 0.5, 0.1779], ["C", 0.6667, 0.8333, 0.1779], ["C", 0.5, 1.0, 0.1779], ["C", 0.6667, 0.3333, 0.1779], ["C", 0.8333, 0.6667, 0.1779], ["C", 0.8333, 0.1667, 0.1779], ["Si", 1.0, 0.5, 0.2191], ["Si", 0.1667, 0.8333, 0.2191], ["Si", 0.0, 0.0, 0.2191], ["Si", 0.1667, 0.3333, 0.2191], ["Si", 0.3333, 0.6667, 0.2191], ["Si", 0.3333, 0.1667, 0.2191], ["Si", 0.5, 0.5, 0.2191], ["Si", 0.6667, 0.8333, 0.2191], ["Si", 0.5, 1.0, 0.2191], ["Si", 0.6667, 0.3333, 0.2191], ["Si", 0.8333, 0.6667, 0.2191], ["Si", 0.8333, 0.1667, 0.2191], ["C", 0.1667, 0.6667, 0.2329], ["C", 0.3333, 0.0, 0.2329], ["C", 0.1667, 0.1667, 0.2329], ["C", 0.3333, 0.5, 0.2329], ["C", 0.5, 0.8333, 0.2329], ["C", 0.5, 0.3333, 0.2329], ["C", 0.6667, 0.6667, 0.2329], ["C", 0.8333, 0.0, 0.2329], ["C", 0.6667, 0.1667, 0.2329], ["C", 0.8333, 0.5, 0.2329], ["C", 0.0, 0.8333, 0.2329], ["C", 0.0, 0.3333, 0.2329], ["H", 0.1667, 0.6667, 0.2561], ["H", 0.3333, 0.0, 0.2561], ["H", 0.1667, 0.1667, 0.2561], ["H", 0.3333, 0.5, 0.2561], ["H", 0.5, 0.8333, 0.2561], ["H", 0.5, 0.3333, 0.2561], ["H", 0.6667, 0.6667, 0.2561], ["H", 0.8333, 0.0, 0.2561], ["H", 0.6667, 0.1667, 0.2561], ["H", 0.8333, 0.5, 0.2561], ["H", 0.0, 0.8333, 0.2561], ["H", 0.0, 0.3333, 0.2561], ["O", 0.009, 0.9957, 0.6348], ["O", 0.6401, 0.0634, 0.7468], ["O", 0.5952, 0.4019, 0.801], ["Hf", 0.1244, 0.1564, 0.7896], ["O", 0.8287, 0.4971, 0.8699], ["Hf", 0.9286, 0.3819, 0.8903], ["O", 0.8224, 0.6469, 0.9667], ["O", 0.1332, 0.5456, 0.7973], ["Hf", 0.6929, 0.6869, 0.9394], ["O", 0.8544, 0.6046, 0.8133], ["O", 0.636, 0.3176, 0.965], ["O", 0.6837, 0.776, 0.8985], ["Hf", 0.6814, 0.1837, 0.9382], ["O", 0.1012, 0.4315, 0.8587], ["Hf", 0.3228, 0.3304, 0.6551], ["O", 0.7559, 0.9892, 0.8426], ["Hf", 0.0062, 0.3517, 0.818], ["O", 0.5282, 0.1927, 0.9133], ["Hf", 0.9795, 0.6343, 0.9394], ["O", 0.0527, 0.1058, 0.8908], ["Hf", 0.1265, 0.9272, 0.6658], ["O", 0.9501, 0.8206, 0.8563], ["O", 0.3907, 0.625, 0.8353], ["O", 0.4676, 0.3034, 0.6815], ["O", 0.1939, 0.0038, 0.789], ["O", 0.3353, 0.6612, 0.9644], ["O", 0.523, 0.9442, 0.8073], ["Hf", 0.832, 0.538, 0.6588], ["O", 0.4245, 0.433, 0.7307], ["O", 0.8361, 0.179, 0.9642], ["O", 0.6245, 0.6208, 0.8498], ["O", 0.9601, 0.2427, 0.7029], ["O", 0.0226, 0.7238, 0.7701], ["O", 0.1565, 0.3167, 0.6313], ["Hf", 0.134, 0.6128, 0.7546], ["Hf", 0.8072, 0.511, 0.7722], ["Hf", 0.4445, 0.6162, 0.7495], ["O", 0.7067, 0.6086, 0.687], ["O", 0.5205, 0.5102, 0.9633], ["O", 0.8334, 0.408, 0.9251], ["Hf", 0.5149, 0.1567, 0.6599], ["O", 0.0062, 0.0124, 0.9637], ["La", 0.495, 0.1346, 0.7854], ["O", 0.0335, 0.898, 0.7067], ["O", 0.9285, 0.4522, 0.7443], ["O", 0.7568, 0.3849, 0.6926], ["Hf", 0.2066, 0.3279, 0.8758], ["Hf", 0.6014, 0.4311, 0.7145], ["O", 0.1709, 0.3429, 0.9643], ["Hf", 0.139, 0.93, 0.7451], ["O", 0.9075, 0.9058, 0.7547], ["Hf", 0.7277, 0.3863, 0.8336], ["O", 0.9807, 0.5032, 0.6337], ["O", 0.3605, 0.0457, 0.7427], ["Hf", 0.9412, 0.0071, 0.8545], ["Hf", 0.4966, 0.6906, 0.8751], ["O", 0.3262, 0.9901, 0.6816], ["O", 0.8898, 0.7326, 0.9162], ["Hf", 0.1156, 0.1718, 0.936], ["La", 0.5628, 0.7162, 0.6658], ["O", 0.3747, 0.3673, 0.8526], ["Hf", 0.1816, 0.3086, 0.7167], ["La", 0.7368, 0.9412, 0.7846], ["O", 0.0133, 0.6994, 0.675], ["La", 0.1927, 0.6312, 0.6694], ["O", 0.16, 0.156, 0.7452], ["Hf", 0.9377, 0.1071, 0.6644], ["O", 0.9577, 0.9578, 0.8112], ["O", 0.7415, 0.6023, 0.7421], ["O", 0.617, 0.5115, 0.9104], ["O", 0.0969, 0.592, 0.9103], ["O", 0.4104, 0.7717, 0.6948], ["O", 0.8076, 0.9287, 0.6854], ["O", 0.8126, 0.6621, 0.6303], ["O", 0.3444, 0.668, 0.6322], ["O", 0.0308, 0.5064, 0.9658], ["Hf", 0.4685, 0.4871, 0.8177], ["O", 0.3365, 0.161, 0.6325], ["O", 0.4856, 0.8684, 0.8714], ["O", 0.845, 0.1608, 0.6335], ["O", 0.648, 0.3222, 0.7463], ["O", 0.9579, 0.1958, 0.7861], ["O", 0.6157, 0.7713, 0.7302], ["O", 0.2054, 0.8069, 0.8264], ["O", 0.2119, 0.4927, 0.7363], ["O", 0.8377, 0.2803, 0.8482], ["O", 0.2998, 0.2852, 0.9126], ["O", 0.2924, 0.4552, 0.6829], ["O", 0.3564, 0.7402, 0.7666], ["O", 0.3385, 0.5488, 0.9003], ["Hf", 0.7804, 0.6526, 0.879], ["Hf", 0.7757, 0.2503, 0.7226], ["O", 0.2025, 0.7837, 0.7268], ["O", 0.2912, 0.3567, 0.7934], ["O", 0.6762, 0.8502, 0.6298], ["O", 0.5622, 0.1843, 0.8395], ["O", 0.5297, 0.0195, 0.9629], ["Hf", 0.6355, 0.0665, 0.861], ["Hf", 0.4387, 0.9427, 0.7174], ["Hf", 0.0297, 0.8071, 0.8142], ["O", 0.5467, 0.6564, 0.7866], ["O", 0.6657, 0.3353, 0.6334], ["O", 0.1306, 0.7974, 0.9633], ["O", 0.1717, 0.8377, 0.6318], ["O", 0.6062, 0.1066, 0.6934], ["O", 0.8195, 0.3517, 0.7982], ["Hf", 0.2036, 0.521, 0.936], ["O", 0.7574, 0.1573, 0.8972], ["O", 0.4841, 0.493, 0.6317], ["O", 0.0651, 0.3241, 0.9138], ["O", 0.1478, 0.1614, 0.6802], ["Hf", 0.342, 0.75, 0.8122], ["Hf", 0.4852, 0.3256, 0.933], ["Hf", 0.8149, 0.7995, 0.7188], ["O", 0.0845, 0.2055, 0.8362], ["O", 0.5034, 0.0156, 0.6313], ["O", 0.3148, 0.1865, 0.9626], ["O", 0.6734, 0.8241, 0.9646]]}, "definitions": "The barrier for holes is the channel's valence edge less the insulator's, and that for electrons is the insulator's conduction edge less the channel's. By our own rule, the glass's valence edge passes over one filled level for every 20 anions, which in oxides usually puts it 0.2 to 0.7 eV under the highest, and with nitrogen can put it further. Its conduction edge passes over up to as many empty levels that are spread over fewer than ten atoms.", "run_times": ["r²SCAN and HSE06 on the channel's crystal (8 atoms): 8 s on 16 vCPUs (Intel Xeon).", "melt, quench and vibrations of the glass with PET-MAD, 6 runs (106 atoms): 1,339 to 1,938 s each on 4 vCPUs (AMD EPYC).", "r²SCAN relaxation of the glass in the DFT code, 6 runs (106 atoms): 173 to 441 s each on 16 vCPUs (AMD EPYC, Intel Xeon).", "levels of the glass in the DFT code, once with HSE06 and twice with dielectric-dependent PBE0, 6 runs (106 atoms): 516 to 2,639 s each on 16 vCPUs (AMD EPYC, Intel Xeon).", "melt and quench of the insulator on the channel with PET-MAD, 10 runs (286 atoms): 1,060 to 1,628 s each on 16 vCPUs (AMD EPYC, Intel Xeon).", "r²SCAN relaxation of the stack in the DFT code, 10 runs (382 atoms): 290 to 804 s each on 16 vCPUs (AMD EPYC, Intel Xeon)."]}